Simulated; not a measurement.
{"formula": "HfMnRh6", "space_group": "P4/mmm", "property": "electric field gradients and quadrupole couplings", "method": {"name": "r²SCAN", "program": "dft", "known_error": "In our tests on 74 crystals, none a known magnet or with a U, 83 quadrupole couplings lay typically 10% from the measured ones, but small ones can be far off, and in four salts with nearly degenerate d orbitals Fe's Mössbauer splittings were mostly 1.6 to 3 times too large."}, "notes": ["The gradients are for atoms at rest. Vzz is the tensor's principal value of largest size. A coupling is the size of eQVzz/h, for the isotope's tabulated quadrupole moment Q (Stone, IAEA, INDC(NDS)-0833, 2021). A site's number counts its element's sites in the structure's order.", "Spin–orbit coupling is left out, which can move the gradients at and beside Hf. In our tests it moved some heavy elements' by next to nothing, and Bi's in Bi₂Se₃ by over half.", "The gradients are those of the magnetic state, whose order, uneven filling of the orbitals or slight distortion can give a site a gradient or an asymmetry that the structure's symmetry forbids. Where it makes a site's atoms differ, the largest is given. An NQR line leaves out the hyperfine field of that order, which would split it.", "The remaining notes are on the crystal's structure and ground state.", "r²SCAN can give a metal moments that are too large, or that the real one lacks, and can choose the wrong order."], "caution": "Some of these results are doubtful; see the notes after them.", "values": {"sites": {"Hf": {"Vzz_1e21_V_per_m2": -1.33, "asymmetry": 0.0, "isotope": "177Hf", "quadrupole_coupling_size_MHz": 108, "highest_NQR_line_MHz": 23.2}, "Mn": {"Vzz_1e21_V_per_m2": 0.33, "asymmetry": 0.0, "Vzz_axis": "along c", "isotope": "55Mn", "quadrupole_coupling_size_MHz": 2.62, "highest_NQR_line_MHz": 0.786}, "Rh1": {"Vzz_1e21_V_per_m2": 4.56, "asymmetry": 0.17}, "Rh2": {"Vzz_1e21_V_per_m2": -2.1, "asymmetry": 0.9}}}, "structure": {"cell": {"a": 5.475, "c": 3.851}, "sites": [["Hf", "1a", 0, 0, 0], ["Mn", "1c", 0.5, 0.5, 0], ["Rh", "2f", 0, 0.5, 0], ["Rh", "4k", 0.2567, 0.2567, 0.5]], "relaxed_in": "r²SCAN", "starting_structure": "a calculated one from the Alexandria database"}, "ground_state": {"method": "r²SCAN", "program": "dft", "energy_above_hull_meV_per_atom": 19, "magnetic_order": "antiferromagnetic"}, "notes_on_the_results": {"notes": ["At Mn, a coarser mesh of k-points changes the gradient by 15%.", "By Löwdin's projections, Mn's d orbitals hold 5.49 electrons, and dxy + dx²−y² − (dxz + dyz)/2 − dz² is +0.01, with z along the axis of Vzz. These counts move charge from anions to cations, so they compare only between sites with like neighbours, and to about 0.03 electron. A positive imbalance makes Vzz more positive, but uneven p orbitals, which aren't counted, often outweigh it.", "At Hf, Rh1 and Rh2, a coarser mesh of k-points may change the gradient by up to a quarter, or by 0.04 × 10²¹ V/m² where it is small.", "Where the asymmetry is near 1, Vzz's sign and axis say little."]}, "run_times": {"this_property": ["r²SCAN single point with electric field gradients, 2 runs (16 atoms, spin-polarised): 36 s (400 k-points) and 46 s (792 k-points) on 16 vCPUs (AMD EPYC).", "r²SCAN single point (16 atoms, 400 k-points, spin-polarised): 43 s on 16 vCPUs (AMD EPYC).", "Together these used 33 vCPU-minutes."]}}